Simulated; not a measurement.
{"formula": "Na2S", "space_group": "Pnma", "property": "Bader charges", "method": {"name": "r²SCAN, with Bader's analysis of the density", "program": "our DFT code", "known_error": "In our tests on over 100 crystals, our DFT code's and VASP's mean charges of an element differed by 0.01 e in the median, and by about 0.3 e at most, in perchlorates, where our DFT code's match a calculation with all the electrons."}, "notes": ["A Bader charge is not an oxidation state: in a salt it's usually smaller, and in an alloy it also counts how the atoms share the space.", "Our own script averages the atoms' charges, and gives any maximum of the density on a bond between two like atoms of a non-metal or metalloid to those atoms.", "The remaining notes are on the crystal's structure and ground state.", "A real form can lie above another if it is made at high pressure or temperature. DFT can also misrank two forms, as r²SCAN puts rutile above anatase, and hcp Co above bcc.", "The gap in r²SCAN is typically 20 to 30% too narrow, by our tests."], "values": {"mean_charges_e": {"Na": 0.83, "S": -1.66}, "mean_basin_volumes_Å3": {"Na": 10.0, "S": 43.4}}, "structure": {"cell": {"a": 7.097, "b": 4.29, "c": 8.327}, "sites": [["Na", "4c", 0.0233, 0.25, 0.1688], ["Na", "4c", 0.1454, 0.25, 0.5723], ["S", "4c", 0.2536, 0.25, 0.8868]], "relaxed_in": "r²SCAN", "starting_structure": "a calculated one from the Materials Project"}, "ground_state": {"method": "r²SCAN", "program": "our DFT code", "energy_above_hull_meV_per_atom": 35, "magnetic_order": "none"}, "notes_on_the_results": {"notes": ["The remaining notes are on the crystal's structure and ground state.", "The crystal lies 35 meV per atom above another structure of this formula, a measured one (COD 4344366) in space group Fm-3m."]}, "run_times": {"this_property": ["Our DFT code, r²SCAN single point with Bader charges (12 atoms, 168 k-points): 13 s on 4 vCPUs (AMD EPYC)."]}}